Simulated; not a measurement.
{"material": "amorphous SiO₂/largely crystalline HfO₂ with an oxide layer of 75% Ti and 25% Sr", "family": "dipole layers between amorphous silica and largely crystalline hafnia", "design": {"dopant": "Ti", "codopant": "Sr", "share": 25}, "added_cations_1e14_per_cm2": {"Sr": 1.81, "Ti": 5.44}, "method": "Learned potentials made this structure. NEP89 quenched the two films, and PET-MAD relaxed them, and then, with every mass set to 25 u, melted the middle of the stack at 5000 K, held it at 3200 K for 4.5 ps, cooled it to 1400 K in 9 ps and then to 100 K, and relaxed it. r²SCAN at 500 eV (PAW, Γ point, dipole correction) then relaxed it for up to 12 steps, towards 0.12 eV/Å. Atoms tagged 0 stayed where the potentials put them, and those tagged 2 moved as one body. The undoped stacks' and crystalline oxides' values were calculated beforehand in the DFT code, with the same PAW files. A threshold shift is the vacuum step of a blank, which is the same stack with a layer of HfO₂, less this stack's.", "check_against_measurements": "This method missed its check: for six elements, differences between mean shifts were 0.32 V off, where 0.25 was allowed and predicting no change gives 0.44. That supports a large change's direction, and not its size. The other quantities are unchecked. Measured with Sr alone, in other stacks: the most negative of five caps of unknown dose (Kirsch et al., Applied Physics Letters, 2008), whose shifts were 0.25 to 0.6 V in size (Sivasubramani et al., VLSI Symposium 2007). Measured with Ti alone, in other stacks: about +0.25 V for 1 nm of its oxide (Maeng et al., Applied Physics Letters 96, 082905, 2010).", "limits": "There is no silicon channel, gate metal or fixed charge, and the layer was put at the interface by hand. The potentials have no explicit long-range electrostatics. PET-MAD's energies favour large dipoles more than r²SCAN's do, so it probably exaggerates differences between layers. The slab's free faces can set its gap. The melt's height is fixed by an assumed volume for each oxide, which the added thickness mostly repeats.", "note": "This is one small glass. Its step scatters from glass to glass by 0.6 to 1.2 V, depending on the layer, so only the mean of many is a prediction. A state's shares are as the DFT code divides it among the atoms, and another division would give other shares.", "zero_of_the_shifts": "The blank only adds HfO₂ to HfO₂, which should shift nothing, yet its vacuum step lies 0.26 ± 0.05 V from that of the stack with no layer, for an unknown cause. So the zero of these shifts is unsure by about that much, and those from the blank were mostly more negative than the measured ones.", "threshold_shift_of_all_cells_V": {"mean": -0.443, "standard_error": 0.079, "cells": 128, "mean_from_the_stack_with_no_layer": -0.178}, "r2SCAN": {"vacuum_step_hafnia_less_silica_eV": -0.265, "slab_gap_eV": 2.657, "highest_filled_state_shares": {"O": 0.94, "Si": 0.0, "Hf": 0.06, "Ti": 0.0, "Sr": 0.0}, "lowest_empty_state_shares": {"O": 0.21, "Si": 0.01, "Hf": 0.02, "Ti": 0.75, "Sr": 0.0}, "threshold_shift_V": -1.565, "largest_force_left_eV_per_angstrom": 0.061, "dopants": {"Sr": {"effective_coordination_number": 5.54, "oxygen_bond_angstrom": 2.573, "share_of_its_oxygens_on_Si": 0.54, "share_of_its_oxygens_on_Hf": 0.62}, "Ti": {"effective_coordination_number": 3.88, "oxygen_bond_angstrom": 1.846, "share_of_its_oxygens_on_Si": 0.43, "share_of_its_oxygens_on_Hf": 0.57}}, "Si_O_Si_bridges": 40, "oxygens_on_one_Si": 16, "O_O_bonds": 0}, "structure_from_the_learned_potentials": {"cell_angstrom": [10.5, 10.5, 29.0], "elements": "O O Si O O Si O O O O Si Si O Si O O Si Si Si O Si O O O Si Si O O O O Si Si O O O O Si O O O O O Si O Si Si O Si O O O O Si O O O O O O O O Si O Si Si Si O O Si O O O O O Hf O O O O O O Hf Hf Hf Hf O Hf Hf O O O O O O O Hf O Hf O O O O O O Hf O Hf Hf O O Hf O Hf O O O O O Hf Hf Hf O O Hf O O O Hf O O O Hf Hf O O Hf O O O O Hf Hf O O O O O O O O Ti O Sr O O Ti Ti O Ti O Ti O O O Sr Ti", "tags": "1001110011011110011100101001010001101000000101000011000101100111111101012112212121111221111122222121122112221122212211111111222211122122121122221111111111111111111111", "positions_angstrom": [[10.003, 5.351, 11.046], [4.109, 6.675, 7.491], [1.584, 4.051, 8.014], [1.14, 0.432, 12.52], [7.183, 5.086, 11.093], [1.104, 5.578, 10.681], [2.352, 7.379, 5.737], [8.678, 5.124, 7.631], [2.799, 1.851, 9.986], [8.751, 3.475, 9.721], [1.629, 8.667, 6.458], [8.672, 4.373, 11.073], [0.594, 8.293, 12.739], [1.623, 8.61, 9.668], [6.674, 9.495, 12.502], [1.655, 8.47, 8.084], [7.398, 9.168, 8.547], [3.468, 5.99, 12.476], [7.727, 10.257, 11.507], [7.597, 3.878, 17.42], [3.836, 0.393, 6.316], [2.869, 3.189, 7.546], [5.268, 4.034, 18.36], [0.127, 3.354, 7.85], [6.005, 3.865, 16.976], [7.943, 5.652, 6.267], [7.91, 9.407, 5.447], [0.459, 9.469, 10.387], [6.96, 10.434, 7.627], [1.503, 7.09, 10.199], [5.672, 6.67, 7.91], [6.789, 10.482, 6.006], [5.194, 10.15, 5.766], [3.004, 9.526, 9.962], [3.132, 7.39, 13.214], [5.534, 3.272, 6.672], [0.243, 9.697, 12.01], [0.074, 8.82, 5.97], [6.182, 8.06, 8.606], [6.534, 6.389, 6.579], [7.602, 4.289, 5.394], [2.514, 9.981, 6.064], [3.943, 3.288, 6.316], [4.798, 0.797, 10.605], [9.007, 8.393, 6.173], [2.026, 6.205, 17.053], [3.984, 0.674, 7.921], [2.973, 6.073, 6.485], [8.116, 2.613, 7.297], [3.692, 1.853, 5.562], [7.849, 1.288, 14.256], [1.612, 4.493, 9.593], [9.042, 3.619, 8.145], [3.614, 4.779, 5.662], [7.008, 1.477, 5.362], [4.617, 6.055, 11.25], [8.846, 6.849, 5.62], [2.026, 5.367, 11.997], [8.691, 3.404, 12.386], [8.65, 8.45, 7.771], [5.913, 5.393, 8.878], [3.597, 0.499, 9.483], [7.391, 1.334, 11.664], [7.581, 2.34, 12.941], [4.018, 2.265, 11.061], [5.654, 5.018, 10.477], [9.158, 10.005, 12.217], [4.937, 3.542, 10.618], [7.038, 2.917, 6.131], [7.723, 9.688, 10.017], [1.665, 5.462, 7.236], [3.518, 2.193, 12.576], [0.546, 5.962, 23.632], [5.494, 10.003, 14.834], [0.469, 4.451, 19.038], [8.186, 7.703, 21.623], [5.466, 0.708, 21.818], [1.741, 2.921, 19.562], [8.23, 2.451, 23.578], [4.104, 9.767, 19.958], [0.541, 2.462, 23.637], [5.46, 0.601, 19.151], [0.209, 7.793, 19.316], [7.175, 7.641, 19.526], [1.859, 1.64, 13.993], [0.539, 9.464, 23.638], [6.938, 4.202, 23.205], [3.392, 7.697, 19.464], [7.928, 7.284, 17.691], [2.355, 10.257, 17.216], [1.73, 9.053, 19.502], [5.371, 7.784, 18.858], [8.186, 4.2, 21.62], [8.23, 9.448, 23.584], [5.465, 4.207, 21.815], [1.688, 7.713, 23.209], [0.216, 0.71, 21.821], [2.273, 0.737, 19.323], [2.936, 7.719, 21.622], [3.686, 1.539, 18.064], [10.441, 4.126, 17.152], [8.186, 0.699, 21.625], [5.465, 7.711, 21.817], [9.41, 2.858, 19.795], [3.529, 4.022, 19.427], [0.214, 7.712, 21.822], [4.35, 2.458, 22.104], [6.937, 7.703, 23.208], [4.368, 2.306, 20.129], [2.966, 0.067, 14.605], [1.686, 0.712, 23.212], [8.235, 5.947, 23.578], [9.601, 2.457, 22.107], [5.469, 4.835, 15.795], [5.789, 2.456, 23.632], [2.982, 9.464, 23.583], [4.101, 5.859, 20.061], [0.389, 0.793, 18.562], [7.582, 3.938, 19.572], [9.338, 7.663, 16.31], [8.742, 0.672, 19.274], [0.526, 1.038, 15.452], [1.6, 6.356, 19.694], [4.011, 0.673, 16.228], [2.937, 4.21, 21.619], [2.987, 5.962, 23.573], [2.984, 2.466, 23.581], [9.603, 5.956, 22.106], [9.506, 9.339, 20.067], [9.952, 9.064, 17.585], [9.616, 5.859, 19.891], [9.599, 9.459, 22.11], [6.935, 0.702, 23.21], [5.365, 10.229, 17.356], [5.793, 5.956, 23.629], [4.354, 5.959, 22.101], [6.894, 5.734, 19.876], [0.215, 4.207, 21.821], [7.12, 9.876, 19.381], [6.997, 1.973, 19.434], [1.691, 4.21, 23.207], [4.349, 9.46, 22.108], [5.788, 9.456, 23.636], [2.936, 0.716, 21.626], [10.019, 6.308, 14.794], [6.214, 3.073, 13.37], [4.063, 4.912, 13.516], [7.902, 8.619, 15.19], [6.036, 2.39, 16.179], [1.938, 5.995, 15.451], [1.113, 7.367, 14.269], [0.468, 6.709, 17.478], [4.026, 9.649, 12.669], [2.358, 4.796, 17.846], [3.561, 2.5, 15.222], [8.006, 2.308, 16.091], [4.801, 3.61, 14.443], [8.604, 1.108, 17.242], [0.605, 10.423, 16.839], [8.858, 3.538, 15.111], [7.132, 9.952, 14.275], [1.007, 3.484, 14.296], [3.144, 7.308, 17.448], [0.647, 8.608, 15.408], [5.527, 7.803, 16.515], [10.461, 4.433, 15.342]]}, "structure_after_r2SCAN": {"cell_angstrom": [10.5, 10.5, 29.0], "elements": "O O Si O O Si O O O O Si Si O Si O O Si Si Si O Si O O O Si Si O O O O Si Si O O O O Si O O O O O Si O Si Si O Si O O O O Si O O O O O O O O Si O Si Si Si O O Si O O O O O Hf O O O O O O Hf Hf Hf Hf O Hf Hf O O O O O O O Hf O Hf O O O O O O Hf O Hf Hf O O Hf O Hf O O O O O Hf Hf Hf O O Hf O O O Hf O O O Hf Hf O O Hf O O O O Hf Hf O O O O O O O O Ti O Sr O O Ti Ti O Ti O Ti O O O Sr Ti", "tags": "1001110011011110011100101001010001101000000101000011000101100111111101012112212121111221111122222121122112221122212211111111222211122122121122221111111111111111111111", "positions_angstrom": [[10.167, 5.381, 11.025], [4.109, 6.675, 7.491], [1.584, 4.051, 8.014], [1.467, 0.356, 12.571], [7.353, 5.104, 11.068], [1.28, 5.564, 10.696], [2.352, 7.379, 5.737], [8.678, 5.124, 7.631], [3.002, 1.8, 10.041], [8.826, 3.48, 9.721], [1.629, 8.667, 6.458], [8.845, 4.397, 11.061], [0.862, 8.233, 12.713], [1.794, 8.572, 9.664], [7.037, 9.416, 12.482], [1.655, 8.47, 8.084], [7.398, 9.168, 8.547], [3.714, 5.9, 12.466], [8.016, 10.225, 11.468], [8.277, 3.962, 17.309], [3.836, 0.393, 6.316], [2.869, 3.189, 7.546], [5.986, 4.097, 18.318], [0.127, 3.354, 7.85], [6.68, 3.948, 16.912], [7.943, 5.652, 6.267], [7.91, 9.407, 5.447], [0.683, 9.466, 10.404], [6.96, 10.434, 7.627], [1.719, 7.05, 10.181], [5.672, 6.67, 7.91], [6.789, 10.482, 6.006], [5.194, 10.15, 5.766], [3.2, 9.445, 9.912], [3.435, 7.331, 13.17], [5.534, 3.272, 6.672], [0.54, 9.66, 12.037], [0.074, 8.82, 5.97], [6.182, 8.06, 8.606], [6.534, 6.389, 6.579], [7.602, 4.289, 5.394], [2.514, 9.981, 6.064], [3.943, 3.288, 6.316], [5.041, 0.715, 10.496], [9.007, 8.393, 6.173], [2.662, 6.189, 16.976], [3.984, 0.674, 7.921], [2.973, 6.073, 6.485], [8.116, 2.613, 7.297], [3.692, 1.853, 5.562], [8.294, 1.298, 14.196], [1.698, 4.459, 9.591], [9.042, 3.619, 8.145], [3.614, 4.779, 5.662], [7.008, 1.477, 5.362], [4.793, 6.01, 11.214], [8.846, 6.849, 5.62], [2.234, 5.341, 11.997], [8.959, 3.408, 12.342], [8.65, 8.45, 7.771], [5.913, 5.393, 8.878], [3.742, 0.442, 9.491], [7.664, 1.299, 11.626], [7.903, 2.3, 12.901], [4.303, 2.178, 11.024], [5.825, 4.977, 10.465], [9.447, 10.012, 12.198], [5.186, 3.474, 10.586], [7.038, 2.917, 6.131], [7.873, 9.669, 9.98], [1.665, 5.462, 7.236], [3.889, 2.051, 12.541], [1.289, 5.996, 23.535], [6.051, 9.875, 14.813], [1.164, 4.419, 18.992], [8.929, 7.737, 21.526], [6.209, 0.742, 21.722], [2.462, 2.915, 19.521], [8.973, 2.485, 23.481], [4.81, 9.82, 19.856], [1.284, 2.496, 23.54], [6.178, 0.674, 19.077], [0.909, 7.801, 19.26], [7.847, 7.699, 19.489], [2.352, 1.557, 13.965], [1.282, 9.498, 23.542], [7.681, 4.236, 23.108], [4.081, 7.719, 19.359], [8.592, 7.312, 17.65], [3.068, 10.235, 17.167], [2.423, 9.06, 19.418], [6.057, 7.84, 18.777], [8.929, 4.234, 21.523], [8.973, 9.482, 23.487], [6.208, 4.241, 21.718], [2.431, 7.747, 23.113], [0.958, 0.744, 21.724], [3.0, 0.778, 19.292], [3.679, 7.753, 21.526], [4.358, 1.579, 17.986], [11.119, 4.07, 17.115], [8.929, 0.733, 21.528], [6.208, 7.744, 21.72], [10.146, 2.889, 19.711], [4.233, 4.069, 19.354], [0.956, 7.746, 21.726], [5.093, 2.492, 22.007], [7.68, 7.737, 23.111], [5.083, 2.342, 20.033], [3.556, 0.071, 14.556], [2.429, 0.746, 23.116], [8.978, 5.981, 23.481], [10.344, 2.491, 22.01], [6.063, 4.923, 15.76], [6.532, 2.49, 23.535], [3.724, 9.498, 23.486], [4.818, 5.902, 19.965], [1.092, 0.804, 18.521], [8.312, 4.022, 19.489], [9.969, 7.679, 16.266], [9.444, 0.714, 19.209], [1.081, 0.996, 15.463], [2.305, 6.371, 19.618], [4.654, 0.676, 16.186], [3.68, 4.244, 21.522], [3.73, 5.996, 23.476], [3.727, 2.499, 23.484], [10.346, 5.99, 22.009], [10.21, 9.364, 19.974], [10.618, 9.077, 17.522], [10.31, 5.839, 19.806], [10.342, 9.493, 22.013], [7.678, 0.736, 23.113], [6.1, 10.323, 17.272], [6.536, 5.99, 23.532], [5.096, 5.993, 22.004], [7.59, 5.793, 19.842], [0.958, 4.241, 21.724], [7.808, 9.933, 19.336], [7.717, 2.053, 19.37], [2.434, 4.244, 23.111], [5.092, 9.494, 22.011], [6.531, 9.489, 23.539], [3.679, 0.75, 21.529], [10.554, 6.28, 14.78], [6.55, 3.037, 13.335], [4.38, 4.847, 13.479], [8.532, 8.636, 15.128], [6.672, 2.486, 16.122], [2.46, 5.907, 15.394], [1.605, 7.312, 14.18], [1.119, 6.714, 17.425], [4.5, 9.563, 12.661], [3.033, 4.793, 17.779], [4.141, 2.5, 15.218], [8.649, 2.343, 16.03], [5.278, 3.686, 14.496], [9.23, 1.144, 17.196], [1.301, 10.408, 16.851], [9.537, 3.512, 15.033], [7.675, 9.913, 14.218], [1.631, 3.441, 14.26], [3.804, 7.284, 17.334], [1.291, 8.561, 15.334], [6.218, 7.812, 16.466], [11.138, 4.424, 15.325]]}, "run_times": ["melt and quench of 2 cells with the learned potential PET-MAD, 64 runs (166 atoms): 2,059 to 6,243 s each on 4 vCPUs (AMD EPYC, Intel Xeon).", "r²SCAN relaxation, 128 runs (166 atoms): 95 to 902 s each on 16 vCPUs (AMD EPYC, Intel Xeon).", "HSE06 single point, 4 runs (166 atoms): 474 to 616 s each on 16 vCPUs (AMD EPYC)."]}